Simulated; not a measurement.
{"formula": "CoPd2Ag", "space_group": "P4/mmm", "property": "altermagnetism and spin splitting", "method": {"name": "r²SCAN", "program": "dft", "known_error": "Its classing of a given order agreed with a second analysis for all 137 antiferromagnets in our tests, so it is as sure as the calculated order and structure."}, "notes": ["The remaining notes are on the crystal's structure and ground state.", "r²SCAN puts the magnetic metals Cr, Fe and Co too low in energy beside many of their compounds, so one that has been made can seem unstable, most of all where that element is among its competing phases.", "r²SCAN can give a metal moments that are too large, or that the real one lacks, and can choose the wrong order."], "caution": "The crystal's structure or ground state is in some doubt; see the notes after the results.", "values": {"is_altermagnet": false, "largest_spin_moment_within_a_sphere_μB": 2.3}, "structure": {"cell": {"a": 2.804, "c": 7.49}, "sites": [["Co", "1a", 0, 0, 0], ["Pd", "2h", 0.5, 0.5, 0.2233], ["Ag", "1b", 0, 0, 0.5]], "relaxed_in": "r²SCAN", "starting_structure": "a calculated one from the Alexandria database"}, "ground_state": {"method": "r²SCAN", "program": "dft", "energy_above_hull_meV_per_atom": 36, "magnetic_order": "antiferromagnetic", "kind_of_order_is_decided_in_this_method": false}, "notes_on_the_results": {"notes": ["In the calculated order, spins are parallel out to 6.27 Å, and opposed in all of the Co–Co pairs at 7.49 Å and in none at 7.93 Å. The real crystal's pattern can be another.", "It isn't an altermagnet, since a translation takes one spin's atoms to the other's, which makes the two spins' bands the same at every k-point. None of the orders that were searched is one.", "The remaining notes are on the crystal's structure and ground state.", "The magnetic order is undecided, since the lowest states are too close to rank with confidence."]}}